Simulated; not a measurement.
{"formula": "CuGaS2", "space_group": "I-42d", "property": "relaxed structure and ground state", "method": {"name": "OFR2", "program": "VASP 6.6.1", "in_general": "The crystal is relaxed with density functional theory in VASP, a plane-wave PAW code, using OFR2, a meta-GGA functional that takes the density's Laplacian in place of the orbitals' kinetic energy, with spin. DFT starts from a learned potential's guess (PET-MAD or PET-OMat) where that lies near the starting structure, and from the starting structure too where the guess goes far. A few collinear magnetic orders are tried wherever a moment survives, and the relaxation keeps the starting symmetry unless such an order lowers it. All this is at 0 K, for perfectly ordered crystals, without zero-point energy, spin–orbit coupling, a Hubbard U or long-range dispersion forces. VASP gives the energies, forces and stresses, and our own optimiser moves the atoms and the cell, with the stress corrected for the finite cutoff. In our tests 14 of 17 magnets with up to four atoms gave a result, for 4 to 38 core-hours each, and most larger ones hadn't after three hours on 16 CPUs. Its stress missed its energy's slope by enough to move the volumes of elemental H, Mn and Fe by 4 to 5%, and its forces on Zr were noisy by up to 0.08 eV/Å. Two elements that it doesn't take here converged in it to energies that seem too low by over 0.1 eV per atom, and a compound could do the same.", "caveats": ["In our tests this functional took one or more elements, which it isn't run on, to energies that seem too low by over 0.1 eV per atom. A compound could do the same."]}, "structure": {"cell": {"a": 5.296, "c": 10.489}, "sites": [["Cu", "4a", 0, 0, 0], ["Ga", "4b", 0, 0, 0.5], ["S", "8d", 0.2474, 0.25, 0.125]], "relaxed_in": "OFR2", "starting_structure": "a measured one from the Crystallography Open Database", "before_relaxation": {"space_group": "I-42d", "cell": {"a": 5.347, "c": 10.474}, "sites": [["Cu", "4a", 0, 0, 0], ["Ga", "4b", 0, 0, 0.5], ["S", "8d", 0.2538, 0.25, 0.125]]}}, "values": {"volume_Å3_per_atom": 18.39, "density_g_per_cm3": 4.46, "formation_energy_eV_per_atom": -0.631, "band_gap_eV": 0.95, "least_direct_gap_eV": 0.95, "magnetic_order": "none"}, "measured": ["Measured at an unlisted temperature: a = 5.347 Å and c = 10.474 Å (Abrahams and Bernstein, The Journal of Chemical Physics, 1973; COD 9009886). The relaxed volume is 1.8% smaller. In the measured cell, the relaxed fractional coordinates put every atom within 0.04 Å of its measured place."], "notes_on_the_results": {"notes": ["Relaxed CuGaS₂: space group I-42d, 8 atoms in the primitive cell, 18.39 Å³ per atom, 4.46 g/cm³", "Neighbours: Cu has 4 S at 2.28 Å [CuS₄ tetrahedron]. Ga has 4 S at 2.29 Å [GaS₄ tetrahedron]. S has 2 Cu at 2.28 Å and 2 Ga at 2.29 Å. The shortest Cu–Cu distance is 3.73 Å, Cu–Ga 3.73 Å and Ga–Ga 3.73 Å.", "Formation energy: −0.631 eV per atom, from fcc Cu (space group Fm-3m), α-Ga (space group Cmce) and orthorhombic S₈ (space group Fddd).", "Magnetism: no moments survive from a start with parallel spins.", "Band gap (OFR2): 0.95 eV, direct, at Γ."]}, "run_times": {"this_calculation": ["VASP, OFR2 single point, 3 runs (8 atoms): from 62 s (32 k-points, spin-polarised, light settings) to 95 s (147 k-points) on 4 vCPUs (Intel Xeon), summing to 4.1 min.", "The learned potential PET-OMat, finite-difference Hessian to precondition DFT's relaxation (8 atoms): 11 s on 4 vCPUs (AMD EPYC).", "VASP, OFR2 relaxation (8 atoms, 75 k-points, 3 steps): 2.4 min on 16 vCPUs (AMD EPYC).", "VASP, OFR2 single point with band energies (8 atoms, 147 k-points, bands at 93 k-points): 96 s on 16 vCPUs (Intel Xeon).", "Together these used 81 vCPU-minutes."]}}